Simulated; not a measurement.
{"formula": "CeAu2In", "space_group": "Fm-3m", "property": "magnetic moments under pressure", "method": {"name": "r²SCAN, from cells of slightly less and more volume with the shape and atoms relaxed, at 0 K", "program": "dft", "known_error": "In our tests of r²SCAN on three strongly magnetic metals, the net moment's fall with pressure was within 12% of the measured one in two of them, but three times too small in YFe₂, and in 29 crystals whose d ln m/d ln V was 1 or more, another meta-GGA found no magnetic order in half, and typically differed by a factor of two in the rest."}, "notes": ["The values leave out spin–orbit coupling.", "The remaining notes are on the crystal's structure and ground state.", "r²SCAN leaves the 4f electron of trivalent Ce at the Fermi level, which can make an insulator a metal. A partly filled 4f shell has several states in r²SCAN, and a calculation can end in one that is up to 0.1 eV per atom above the lowest.", "r²SCAN can give a metal moments that are too large, or that the real one lacks, and can choose the wrong order."], "caution": "The crystal's structure or ground state is in some doubt; see the notes after the results.", "structure": {"cell": {"a": 7.119}, "sites": [["Ce", "4a", 0, 0, 0], ["Au", "8c", 0.25, 0.25, 0.25], ["In", "4b", 0.5, 0.5, 0.5]], "relaxed_in": "r²SCAN", "starting_structure": "a measured one from the Crystallography Open Database"}, "values": {"log_moment_slope_with_log_volume": 0.75, "hydrostatic_bulk_modulus_GPa": 84.6}, "ground_state": {"method": "r²SCAN", "program": "dft", "energy_above_hull_meV_per_atom": 1, "magnetic_order": "antiferromagnetic", "kind_of_order_is_decided_in_this_method": false}, "notes_on_the_results": {"notes": ["With 2% less and more volume (steps of 0.02 in ln V), and the shape and atoms relaxed, in the same magnetic order, the pressure changes by +1.78 and −1.60 GPa, which is a bulk modulus of 84.6 GPa.", "The integral of the spin density's size, which is 0.27 μB per atom, changes by −1.59% when squeezed and by +1.42% when stretched, so d ln m/d ln V is 0.75.", "The remaining notes are on the crystal's structure and ground state.", "One compound that might be among its lowest competing phases, Ce₂Au₃In₅ (space group Pnma, with 80 atoms in its primitive cell), went uncalculated, so the energy above the hull may be too low.", "The magnetic order is undecided, since the lowest states are too close to rank with confidence."]}, "run_times": {"this_property": ["r²SCAN relaxation in a fixed cell, 5 runs (8 atoms, 490 k-points, spin-polarised, 1 step): 28 to 35 s each on 16 vCPUs (AMD EPYC), summing to 2.6 min."]}}